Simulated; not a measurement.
{"formula": "Ce2GaAl5", "space_group": "Amm2", "property": "orbital make-up of the electronic states", "method": {"name": "r²SCAN, with Löwdin's projections of the states", "program": "our DFT code", "known_error": "In our tests on 61 crystals, our DFT code and VASP agreed within 0.05 eV on a centre and 1 point on a share nine times in ten, but another choice of orbitals often changes a share by 10 to 60% of itself, and typically moves a centre by 0.1 eV, or by 0.3 for an early metal's d and 0.7 for a metal's p."}, "notes": ["Our DFT code projects the states on free atoms' orbitals, made orthogonal by Löwdin's method, and our own script averages over energy, so counts and shares are approximate.", "A shell's centre is the mean energy of the middle 80% of its filled states, over all its element's atoms, and its marks are the means around their 10% and 90% points. Its count includes its share of the bonds, so a formally empty shell has one too.", "Energies are from the Fermi level, and states are counted down to −12 eV, or −17 for Ce 5d, Ga 4s, Ga 4p and Al 3p. A shell may have gaps between its marks, so its centre is a mean and needn't be a level. Weight in a distant band can pull a mark far out, and the centre too.", "Densities of states are of both spins, and are converged to about 5%, except beside narrow peaks and in dips. Those at the Fermi level are averaged over about 0.1 eV, so beside a steep edge they take in its tail.", "The rest of the states lies in shells that aren't named, such as most elements' outer s, or in no orbital, as between the atoms. Most metals' empty p shells aren't projected on, so their neighbours' counts and shares take in part of that weight.", "The d shell of Ce is wide enough to take in part of the neighbours' states, so its weight in the filled states and at the Fermi level can be too high.", "These states are calculated without spin–orbit coupling, which would split Ce 4f.", "The remaining notes are on the crystal's structure and ground state.", "r²SCAN leaves the 4f electron of trivalent Ce at the Fermi level, which can make an insulator a metal. A partly filled 4f shell has several states in r²SCAN, and a calculation can end in one that is up to 0.1 eV per atom above the lowest.", "r²SCAN can give a metal moments that are too large, or that the real one lacks, and can choose the wrong order."], "caution": "The crystal's structure or ground state is in some doubt; see the notes after the results.", "structure": {"cell": {"a": 4.558, "b": 6.529, "c": 11.341}, "sites": [["Ce", "2a", 0, 0, 0], ["Ce", "2b", 0.5, 0, 0.3346], ["Ga", "2a", 0, 0, 0.5262], ["Al", "2b", 0.5, 0, 0.8084], ["Al", "4d", 0, 0.2093, 0.736], ["Al", "4e", 0.5, 0.2105, 0.5984]], "relaxed_in": "r²SCAN", "starting_structure": "a calculated one from the Open Quantum Materials Database"}, "values": {"filled_shells": {"Ce 5d": {"electrons_per_atom": 2.6, "centre_eV": -1.97, "lower_mark_eV": -5.0, "upper_mark_eV": -0.5}, "Ce 4f": {"electrons_per_atom": 1.1, "centre_eV": -0.26, "lower_mark_eV": -1.2, "upper_mark_eV": -0.1}, "Ga 4s": {"electrons_per_atom": 1.1, "centre_eV": -6.01, "lower_mark_eV": -9.3, "upper_mark_eV": -2.2}, "Ga 4p": {"electrons_per_atom": 2.0, "centre_eV": -2.8, "lower_mark_eV": -6.9, "upper_mark_eV": -0.7}, "Al 3p": {"electrons_per_atom": 2.0, "centre_eV": -2.83, "lower_mark_eV": -7.2, "upper_mark_eV": -0.6}}, "states_at_the_fermi_level_per_eV_per_atom": 0.68, "mean_states_per_eV_per_atom_in_ranges_from_the_fermi_level": {"−1.5 to 0 eV": 0.74, "−0.3 to 0 eV": 0.95, "0 to 0.3 eV": 0.41, "0 to 1.5 eV": 1.49}, "shares_at_the_fermi_level_percent": {"Ce 4f": 56, "Al 3p": 19, "Ce 5d": 17, "Ga 4p": 3, "the rest": 4}, "states_at_the_fermi_level_per_eV_per_atom_of_its_element": {"Ce 5d": 0.47, "Ce 4f": 1.52, "Ga 4s": 0.024, "Ga 4p": 0.18, "Al 3p": 0.21}}, "ground_state": {"method": "r²SCAN", "program": "our DFT code", "energy_above_hull_meV_per_atom": 6, "magnetic_order": "antiferromagnetic", "kind_of_order_is_decided_in_this_method": false}, "notes_on_the_results": {"notes": ["Within 1.5 eV of the Fermi level the density of states, per eV and atom and averaged over about 0.1 eV, is highest (3.74) at the upper end of that range. Within 1.5 eV of the Fermi level it is lowest (0.33) at +0.20 eV.", "The remaining notes are on the crystal's structure and ground state.", "The magnetic order is undecided, since the lowest states are too close to rank with confidence.", "In its magnetic order, a distortion shifts atoms by up to 0.01 Å, which is averaged out in the structure that is given."]}, "run_times": {"this_property": ["Our DFT code, r²SCAN single point with density of states (16 atoms, 150 k-points, 1,200-point k-mesh for the density of states, spin-polarised): 15 min on 16 vCPUs (Intel Xeon)."]}}